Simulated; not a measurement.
{"material": "amorphous SiO₂/largely crystalline HfO₂ with an oxide layer of 50% Sn and 50% Zr", "family": "dipole layers between amorphous silica and largely crystalline hafnia", "design": {"dopant": "Zr", "codopant": "Sn", "share": 50}, "added_cations_1e14_per_cm2": {"Sn": 3.63, "Zr": 3.63}, "method": "Learned potentials made this structure. NEP89 quenched the two films, and PET-MAD relaxed them, and then, with every mass set to 25 u, melted the middle of the stack at 5000 K, held it at 3200 K for 4.5 ps, cooled it to 1400 K in 9 ps and then to 100 K, and relaxed it. r²SCAN at 500 eV (PAW, Γ point, dipole correction) then relaxed it for up to 12 steps, towards 0.12 eV/Å. Atoms tagged 0 stayed where the potentials put them, and those tagged 2 moved as one body. The undoped stacks' and crystalline oxides' values were calculated beforehand in the DFT code, with the same PAW files. A threshold shift is the vacuum step of a blank, which is the same stack with a layer of HfO₂, less this stack's.", "check_against_measurements": "This method missed its check: for six elements, differences between mean shifts were 0.32 V off, where 0.25 was allowed and predicting no change gives 0.44. That supports a large change's direction, and not its size. The other quantities are unchecked. No measured shift was compared for Sn. No measured shift was compared for Zr.", "limits": "There is no silicon channel, gate metal or fixed charge, and the layer was put at the interface by hand. The potentials have no explicit long-range electrostatics. PET-MAD's energies favour large dipoles more than r²SCAN's do, so it probably exaggerates differences between layers. The slab's free faces can set its gap. The melt's height is fixed by an assumed volume for each oxide, which the added thickness mostly repeats.", "note": "This is one small glass. Its step scatters from glass to glass by 0.6 to 1.2 V, depending on the layer, so only the mean of many is a prediction. A state's shares are as the DFT code divides it among the atoms, and another division would give other shares.", "zero_of_the_shifts": "The blank only adds HfO₂ to HfO₂, which should shift nothing, yet its vacuum step lies 0.26 ± 0.05 V from that of the stack with no layer, for an unknown cause. So the zero of these shifts is unsure by about that much, and those from the blank were mostly more negative than the measured ones. This layer's mean shift is negative from the blank and positive from the stack with no layer, so the calculation doesn't show which way it moves a threshold.", "threshold_shift_of_all_cells_V": {"mean": -0.092, "standard_error": 0.066, "cells": 121, "mean_from_the_stack_with_no_layer": 0.193}, "r2SCAN": {"vacuum_step_hafnia_less_silica_eV": -1.109, "slab_gap_eV": 1.857, "highest_filled_state_shares": {"O": 0.94, "Si": 0.0, "Hf": 0.05, "Zr": 0.01, "Sn": 0.0}, "lowest_empty_state_shares": {"O": 0.52, "Si": 0.01, "Hf": 0.01, "Zr": 0.02, "Sn": 0.44}, "threshold_shift_V": -0.391, "largest_force_left_eV_per_angstrom": 0.091, "dopants": {"Sn": {"effective_coordination_number": 4.43, "oxygen_bond_angstrom": 1.986, "share_of_its_oxygens_on_Si": 0.33, "share_of_its_oxygens_on_Hf": 0.47}, "Zr": {"effective_coordination_number": 5.27, "oxygen_bond_angstrom": 2.06, "share_of_its_oxygens_on_Si": 0.19, "share_of_its_oxygens_on_Hf": 0.71}}, "Si_O_Si_bridges": 43, "oxygens_on_one_Si": 10, "O_O_bonds": 0}, "structure_from_the_learned_potentials": {"cell_angstrom": [10.5, 10.5, 29.0], "elements": "O Si O O O O Si O O O Si O O O Si O O Si O Si O Si O O O Si O Si Si O Si Si O O O O Si O O O O O Si O O O O O Si Si Si Si O O O O O O O O Si O O Si Si Si O O Si O Si O O Hf O Hf Hf Hf Hf O Hf O Hf Hf O O Hf O Hf O Hf O Hf O O Hf O O O Hf O Hf O O O O O O O O O O Hf O O O O O O O O O O O Hf Hf Hf O Hf O O Hf O O O O Hf O Hf O Hf O O O O Zr O O O O O O O Sn O O Sn Sn O Zr O O O Zr Zr O Sn O", "tags": "010100001001101001000101011101000010001111011110110101011011111010010011112211221221121212112222111112212221122121222111122212211112121112222121111111111111111111111111", "positions_angstrom": [[2.121, 7.28, 5.044], [6.308, 9.611, 9.403], [10.264, 1.556, 7.779], [3.732, 10.396, 16.466], [2.691, 8.242, 7.533], [8.355, 8.876, 6.598], [4.831, 10.38, 5.927], [0.05, 10.174, 5.818], [4.586, 8.373, 15.496], [6.27, 8.581, 8.166], [0.687, 0.964, 6.555], [4.392, 6.804, 12.963], [1.407, 2.247, 9.606], [10.127, 7.461, 5.415], [0.669, 7.117, 11.117], [0.096, 8.623, 7.83], [5.405, 4.219, 6.193], [5.787, 4.885, 9.828], [1.073, 3.748, 7.383], [0.381, 2.865, 8.538], [3.674, 9.359, 5.349], [9.317, 3.133, 10.93], [3.021, 3.514, 5.52], [9.629, 6.718, 10.773], [0.8, 4.905, 5.06], [0.078, 1.734, 13.396], [9.044, 7.238, 17.939], [2.355, 1.557, 10.692], [0.868, 6.426, 5.627], [7.555, 3.099, 16.052], [1.425, 3.586, 5.808], [3.498, 0.993, 8.15], [4.831, 1.484, 5.453], [4.603, 10.494, 7.52], [6.214, 3.304, 9.736], [6.742, 6.724, 6.436], [9.913, 8.779, 6.368], [4.023, 2.496, 7.752], [3.499, 0.929, 9.741], [4.471, 4.922, 10.733], [6.572, 0.7, 8.995], [8.739, 4.394, 11.735], [6.857, 8.356, 6.68], [5.835, 9.618, 13.175], [1.414, 5.839, 11.803], [9.88, 3.692, 9.499], [7.048, 5.797, 10.372], [1.055, 6.288, 7.246], [2.907, 2.641, 13.287], [8.33, 5.928, 11.37], [1.317, 7.613, 8.136], [7.997, 6.506, 14.362], [0.813, 2.128, 5.405], [0.817, 8.42, 12.082], [2.126, 0.716, 7.298], [6.04, 1.168, 11.52], [1.838, 0.326, 11.596], [6.137, 9.443, 5.684], [8.271, 1.987, 10.57], [1.442, 7.388, 9.713], [6.032, 10.006, 11.651], [1.448, 2.36, 13.95], [2.783, 2.804, 11.658], [5.452, 5.758, 6.807], [6.717, 1.823, 10.175], [3.242, 7.932, 6.015], [4.287, 6.706, 6.2], [5.02, 9.452, 10.442], [4.372, 2.923, 6.209], [5.309, 5.519, 8.413], [1.393, 9.771, 12.776], [7.996, 6.655, 12.757], [0.733, 1.982, 20.203], [7.721, 5.871, 18.742], [2.534, 3.389, 21.935], [4.285, 4.803, 22.421], [4.38, 5.819, 18.634], [9.591, 3.263, 19.789], [4.284, 10.05, 22.435], [6.039, 5.915, 22.141], [6.011, 8.432, 19.843], [9.533, 3.385, 21.939], [0.784, 4.8, 22.421], [2.493, 8.263, 19.838], [2.704, 6.447, 15.451], [2.534, 0.663, 22.139], [9.616, 8.282, 19.882], [4.283, 8.676, 23.906], [2.686, 8.487, 16.44], [7.78, 3.427, 23.894], [4.171, 0.475, 18.441], [7.835, 4.542, 20.305], [9.535, 2.134, 23.523], [2.534, 8.637, 21.951], [4.281, 3.431, 23.892], [0.786, 10.048, 22.435], [2.42, 1.701, 18.336], [6.111, 4.386, 18.324], [9.577, 9.718, 18.389], [9.425, 4.004, 16.15], [7.338, 9.461, 10.733], [7.786, 4.801, 22.424], [0.784, 6.235, 23.952], [7.728, 2.005, 19.945], [4.285, 0.992, 23.951], [6.032, 3.39, 21.937], [6.032, 8.638, 21.951], [0.752, 4.424, 20.245], [5.923, 1.79, 17.981], [0.785, 0.99, 23.953], [0.787, 3.429, 23.892], [6.077, 6.987, 18.317], [2.535, 7.382, 23.53], [3.781, 2.832, 16.032], [7.79, 6.234, 23.955], [9.534, 0.658, 22.144], [6.037, 0.663, 22.141], [4.716, 5.204, 16.444], [9.593, 1.801, 18.215], [4.28, 1.988, 19.943], [0.764, 9.776, 20.346], [9.536, 5.913, 22.137], [9.533, 8.634, 21.95], [4.284, 6.236, 23.95], [5.981, 3.047, 19.88], [7.783, 10.048, 22.437], [6.035, 2.138, 23.522], [0.783, 7.266, 19.837], [2.462, 3.219, 19.797], [7.789, 9.799, 20.262], [0.728, 8.693, 16.091], [2.535, 2.139, 23.52], [4.219, 9.768, 20.17], [2.533, 5.915, 22.136], [3.291, 4.182, 13.735], [3.059, 7.264, 17.988], [7.794, 0.498, 18.595], [7.785, 0.989, 23.956], [9.536, 7.381, 23.53], [0.785, 8.676, 23.906], [6.036, 7.384, 23.532], [7.817, 7.246, 20.201], [7.78, 8.675, 23.908], [10.346, 2.385, 11.941], [8.262, 7.955, 15.015], [9.357, 8.62, 16.517], [0.806, 3.73, 16.213], [6.055, 9.838, 18.376], [9.131, 4.489, 18.051], [8.282, 10.473, 16.449], [9.158, 5.514, 14.974], [6.603, 5.845, 14.821], [9.38, 2.21, 14.444], [5.612, 3.252, 16.541], [2.805, 4.491, 18.186], [0.108, 0.112, 13.44], [4.746, 6.542, 14.872], [3.29, 5.46, 12.139], [4.309, 4.524, 20.275], [4.431, 10.311, 14.518], [3.857, 1.423, 13.524], [4.297, 7.211, 20.158], [2.556, 9.512, 13.87], [0.752, 0.611, 18.776], [2.614, 4.467, 16.139], [2.302, 9.619, 18.298], [7.768, 1.293, 15.147], [5.88, 1.322, 15.067]]}, "structure_after_r2SCAN": {"cell_angstrom": [10.5, 10.5, 29.0], "elements": "O Si O O O O Si O O O Si O O O Si O O Si O Si O Si O O O Si O Si Si O Si Si O O O O Si O O O O O Si O O O O O Si Si Si Si O O O O O O O O Si O O Si Si Si O O Si O Si O O Hf O Hf Hf Hf Hf O Hf O Hf Hf O O Hf O Hf O Hf O Hf O O Hf O O O Hf O Hf O O O O O O O O O O Hf O O O O O O O O O O O Hf Hf Hf O Hf O O Hf O O O O Hf O Hf O Hf O O O O Zr O O O O O O O Sn O O Sn Sn O Zr O O O Zr Zr O Sn O", "tags": "010100001001101001000101011101000010001111011110110101011011111010010011112211221221121212112222111112212221122121222111122212211112121112222121111111111111111111111111", "positions_angstrom": [[2.121, 7.28, 5.044], [6.285, 9.6, 9.413], [10.264, 1.556, 7.779], [3.535, 10.439, 16.437], [2.691, 8.242, 7.533], [8.355, 8.876, 6.598], [4.831, 10.38, 5.927], [0.05, 10.174, 5.818], [4.417, 8.404, 15.492], [6.27, 8.581, 8.166], [0.687, 0.964, 6.555], [4.203, 6.75, 12.929], [1.382, 2.217, 9.599], [10.127, 7.461, 5.415], [0.591, 7.074, 11.09], [0.096, 8.623, 7.83], [5.405, 4.219, 6.193], [5.728, 4.861, 9.832], [1.073, 3.748, 7.383], [0.381, 2.865, 8.538], [3.674, 9.359, 5.349], [9.29, 3.126, 10.912], [3.021, 3.514, 5.52], [9.548, 6.686, 10.752], [0.8, 4.905, 5.06], [-0.048, 1.684, 13.396], [8.804, 7.345, 17.931], [2.311, 1.523, 10.69], [0.868, 6.426, 5.627], [7.341, 3.124, 15.958], [1.425, 3.586, 5.808], [3.498, 0.993, 8.15], [4.831, 1.484, 5.453], [4.603, 10.494, 7.52], [6.186, 3.292, 9.736], [6.742, 6.724, 6.436], [9.913, 8.779, 6.368], [4.023, 2.496, 7.752], [3.49, 0.947, 9.747], [4.382, 4.853, 10.702], [6.552, 0.683, 8.995], [8.663, 4.361, 11.718], [6.857, 8.356, 6.68], [5.754, 9.646, 13.187], [1.313, 5.769, 11.749], [9.889, 3.703, 9.502], [6.959, 5.783, 10.407], [1.055, 6.288, 7.246], [2.769, 2.598, 13.311], [8.259, 5.9, 11.375], [1.317, 7.613, 8.136], [7.849, 6.523, 14.375], [0.813, 2.128, 5.405], [0.736, 8.365, 12.065], [2.126, 0.716, 7.298], [6.058, 1.17, 11.525], [1.779, 0.268, 11.55], [6.137, 9.443, 5.684], [8.272, 1.971, 10.502], [1.402, 7.37, 9.712], [5.998, 10.006, 11.661], [1.338, 2.241, 13.991], [2.648, 2.788, 11.678], [5.452, 5.758, 6.807], [6.708, 1.815, 10.162], [3.242, 7.932, 6.015], [4.287, 6.706, 6.2], [4.988, 9.468, 10.442], [4.372, 2.923, 6.209], [5.309, 5.519, 8.413], [1.282, 9.739, 12.735], [7.932, 6.612, 12.767], [0.482, 2.055, 20.156], [7.492, 5.969, 18.731], [2.29, 3.459, 21.915], [4.04, 4.874, 22.401], [4.137, 5.903, 18.622], [9.352, 3.344, 19.764], [4.04, 10.121, 22.414], [5.794, 5.986, 22.121], [5.766, 8.505, 19.829], [9.289, 3.456, 21.919], [0.54, 4.871, 22.401], [2.247, 8.352, 19.82], [2.509, 6.505, 15.449], [2.29, 0.734, 22.118], [9.375, 8.379, 19.863], [4.039, 8.747, 23.886], [2.478, 8.557, 16.415], [7.536, 3.498, 23.874], [3.929, 0.55, 18.426], [7.591, 4.62, 20.284], [9.291, 2.205, 23.503], [2.289, 8.708, 21.931], [4.036, 3.502, 23.872], [0.541, 10.119, 22.414], [2.192, 1.791, 18.314], [5.892, 4.454, 18.298], [9.34, 9.826, 18.37], [9.226, 3.98, 16.203], [7.298, 9.433, 10.752], [7.542, 4.871, 22.404], [0.54, 6.306, 23.932], [7.509, 2.079, 19.905], [4.041, 1.062, 23.931], [5.787, 3.461, 21.917], [5.788, 8.709, 21.931], [0.514, 4.498, 20.215], [5.71, 1.868, 17.973], [0.541, 1.061, 23.933], [0.543, 3.5, 23.872], [5.837, 7.058, 18.314], [2.29, 7.452, 23.51], [3.597, 2.876, 16.039], [7.546, 6.305, 23.935], [9.29, 0.728, 22.123], [5.792, 0.734, 22.121], [4.52, 5.246, 16.405], [9.366, 1.927, 18.125], [4.056, 2.063, 19.914], [0.524, 9.865, 20.316], [9.291, 5.984, 22.117], [9.288, 8.705, 21.93], [4.04, 6.307, 23.93], [5.754, 3.126, 19.869], [7.539, 10.119, 22.416], [5.79, 2.209, 23.502], [0.536, 7.359, 19.818], [2.223, 3.299, 19.766], [7.55, 9.881, 20.235], [0.523, 8.811, 16.1], [2.291, 2.21, 23.5], [3.977, 9.846, 20.153], [2.289, 5.986, 22.116], [3.097, 4.158, 13.741], [2.829, 7.357, 17.981], [7.55, 0.575, 18.565], [7.54, 1.06, 23.936], [9.292, 7.452, 23.51], [0.54, 8.747, 23.886], [5.792, 7.454, 23.512], [7.578, 7.324, 20.194], [7.536, 8.746, 23.888], [10.286, 2.389, 11.958], [8.133, 7.99, 14.974], [9.148, 8.71, 16.5], [0.614, 3.769, 16.141], [5.818, 9.911, 18.362], [8.909, 4.587, 18.048], [8.05, 10.538, 16.411], [8.946, 5.5, 15.044], [6.416, 5.934, 14.804], [9.239, 2.142, 14.431], [5.422, 3.31, 16.54], [2.578, 4.568, 18.152], [-0.029, 0.064, 13.349], [4.548, 6.582, 14.848], [3.174, 5.358, 12.097], [4.078, 4.598, 20.249], [4.292, 10.309, 14.515], [3.771, 1.411, 13.464], [4.05, 7.282, 20.15], [2.41, 9.511, 13.871], [0.518, 0.695, 18.727], [2.415, 4.514, 16.099], [2.083, 9.718, 18.274], [7.548, 1.312, 15.051], [5.662, 1.321, 15.144]]}, "run_times": ["melt and quench of 2 cells with the learned potential PET-MAD, 64 runs (168 atoms): 2,034 to 7,077 s each on 4 vCPUs (AMD EPYC, Intel Xeon).", "r²SCAN relaxation, 127 runs (168 atoms): 129 to 1,223 s each on 16 vCPUs (AMD EPYC, Intel Xeon).", "HSE06 single point, 4 runs (168 atoms): 592 to 696 s each on 16 vCPUs (AMD EPYC, Intel Xeon)."]}